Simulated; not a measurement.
{"formula": "Rb2MoIBr5", "space_group": "I4mm", "property": "effective masses", "method": {"name": "r²SCAN+U+rVV10 without spin–orbit coupling or phonons, as the bare bands' conductivity masses, averaged over each edge's carriers at 300 K", "program": "The DFT code and BoltzTraP2 26.3.1", "known_error": "We have no test on magnets, whose masses depend strongly on the functional and the U."}, "notes": ["A carrier's mass is the harmonic mean over directions.", "The distance to the next band is the least at one k-point, among the states within 0.1 eV of the edge.", "Spin–orbit coupling on its heavy atoms can change the masses markedly.", "Spin–orbit coupling splits a degenerate valence top, and can make the holes' density-of-states mass lighter.", "The moments are held in their order, which a real crystal may have lost at 300 K. Another order, even of nearly the same energy, can halve or double a heavy mass.", "Values are capped at 50 mₑ. A heavier mass is only rough, and the interpolation's noise can make it far too light.", "These masses can depend strongly on the U, and with the same U two codes differed by a quarter in one of our tests. Real carriers in such a crystal may hop as small polarons, which are left out.", "The remaining notes are on the crystal's structure and ground state.", "The ground state's two gaps alone don't show whether spin–orbit coupling has inverted the bands.", "r²SCAN+U+rVV10 can choose the wrong magnetic order, or give one to a crystal that really has none."], "caution": "Some of these results are doubtful; see the notes after them.", "structure": {"cell": {"a": 7.367, "c": 11.134}, "sites": [["Rb", "4b", 0, 0.5, 0], ["Mo", "2a", 0, 0, 0.2494], ["I", "2a", 0, 0, 0.4997], ["Br", "2a", 0, 0, 0.0149], ["Br", "8c", 0.2438, 0.2438, 0.2512]], "relaxed_in": "r²SCAN+U+rVV10 (U = 2.7 eV on Mo)", "starting_structure": "a calculated one from the Alexandria database"}, "values": {"electron_mass_mₑ": 1.4, "electron_masses_by_direction_mₑ": {"in the ab plane": 0.92, "along c": "over 50"}, "electron_density_of_states_mass_mₑ": 2.2, "effective_density_of_conduction_states_at_300_K_per_cm3": 8e+19, "distance_to_the_next_conduction_band_of_its_spin_eV": 1.3, "hole_mass_mₑ": 1.4, "hole_masses_by_direction_mₑ": {"in the ab plane": 2.0, "along c": 0.94}, "hole_density_of_states_mass_mₑ": 2.8, "effective_density_of_valence_states_at_300_K_per_cm3": 1.2e+20, "distance_to_the_next_valence_band_of_its_spin_eV": 0.0}, "ground_state": {"method": "r²SCAN+U+rVV10", "program": "dft", "energy_above_hull_meV_per_atom": 65, "magnetic_order": "antiferromagnetic"}, "notes_on_the_results": {"notes": ["Electrons: 0.92 mₑ in the ab plane and 12000 along c, with a harmonic mean of 1.38. Their density-of-states mass, with all bands and valleys, is 2.16 mₑ. At the edge's own wavevector, the next band of its spin lies 1.33 eV higher. Among the states within 0.1 eV of the edge, that vertical distance falls to about 1.30 eV.", "Two bands of one spin meet at the valence top, to within 5 meV.", "The gap of these bands, 0.59 eV, is well under HSE06's, 1.15, so their edges may be other states than the real ones, or have other shapes.", "The magnetic cell is twice as large as the crystal's primitive cell. That folds the bands, so the next band can be the same one, brought from another wavevector.", "The remaining notes are on the crystal's structure and ground state.", "The gap in r²SCAN+U+rVV10 may be too narrow, but a U on Mo or W can also open a gap in a crystal that is really a metal."]}, "run_times": {"this_property": ["r²SCAN+U+rVV10 single point with band energies, 5 runs (18 atoms, 64 k-points, spin-polarised): from 11 s (bands at 18 k-points) to 3.3 min (bands at 320 k-points) on 16 vCPUs, summing to 7.4 min.", "BoltzTraP2, band interpolation and Boltzmann transport (18 atoms, 16 bands, 318 irreducible k-points): 5 s on 4 vCPUs (AMD EPYC).", "Together these used 2.0 vCPU-hours."]}}